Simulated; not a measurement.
{"formula": "Sr2ZnAs2", "space_group": "Ibam", "property": "relaxed structure and formation energy", "method": {"name": "r²SCAN+rVV10", "program": "dft", "known_error": "On compounds with a large volume per atom in our tests, it missed measured formation enthalpies by 0.06 eV per atom and volumes by 1.7% on average. Its competing phases and elements may have used one too. Put on one zero, their energies agreed within 0.13 meV per atom in nine of ten, but about one magnetic run in fifty ended in another state."}, "notes": ["A learned potential took the relaxation's first steps, and DFT finished it. No distortion of lower symmetry was looked for, except any that an order of spins or orbitals brings, so the crystal may be unstable against one.", "The hull is built from a list of measured and predicted phases of these elements, in the same method. Most of those were relaxed by a learned potential and then loosely by DFT, which in a few left the potential's cell as it was."], "caution": "Some of these results are doubtful; see the notes after them.", "values": {"formation_energy_eV_per_atom": -1.158, "energy_above_hull_meV_per_atom": 0, "cohesive_energy_eV_per_atom": 3.5, "band_gap_eV": 0.81, "gap_is_direct": false, "least_direct_gap_eV": 1.14, "density_g_per_cm3": 4.88, "volume_Å3_per_atom": 26.56, "magnetic_order": "none", "dimensions_of_bonding": 3, "is_polar": false, "nearest_neighbours_Å": {"Zn–As": 2.55, "Sr–Zn": 3.11}, "neighbours": {"Sr": "2 Zn at 3.11 Å and 6 As at 3.16 to 3.41 Å [SrAs₆ octahedron, angles 74 to 100°]", "Zn": "4 As at 2.55 Å and 4 Sr at 3.11 Å [ZnAs₄ tetrahedron, angles 103 to 114°]", "As": "2 Zn at 2.55 Å (77° apart) and 6 Sr at 3.16 to 3.41 Å"}, "shortest_distances_of_other_pairs_Å": {"Zn–Zn": 3.17}, "lowest_mixture_of_other_formulas": [{"formula": "Sr5As4", "space_group": "Cmce", "share_of_atoms": 0.586, "formation_energy_eV_per_atom": -1.361, "structure_is_by_analogy": true}, {"formula": "SrZn2As2", "space_group": "P-3m1", "share_of_atoms": 0.349, "formation_energy_eV_per_atom": -0.813, "structure_is_from": "the Materials Project"}, {"formula": "Sr4Zn51", "space_group": "R-3", "share_of_atoms": 0.065, "formation_energy_eV_per_atom": -0.218, "structure_is_from": "the Materials Project"}], "energy_above_that_mixture_meV_per_atom": -63}, "structure": {"cell": {"a": 6.569, "b": 12.768, "c": 6.334}, "sites": [["Sr", "8j", 0.1949, 0.3605, 0], ["Zn", "4a", 0, 0, 0.25], ["As", "8j", 0.2118, 0.1131, 0]], "relaxed_in": "r²SCAN+rVV10", "before_relaxation": {"source": "a guess, made by putting other elements into another crystal's structure, and relaxing or resizing it with learned potentials", "space_group": "Ibam", "cell": {"a": 6.588, "b": 12.793, "c": 6.349}, "sites": [["Sr", "8j", 0.194, 0.3602, 0], ["Zn", "4a", 0, 0, 0.25], ["As", "8j", 0.2111, 0.1126, 0]]}}, "notes_on_the_results": {"notes": ["Through its 6 As, Sr shares faces with 2 Zn, edges with 12 Sr, and corners with 6 Sr (Sr–As–Sr 155 to 171°) and 6 Zn. Through its 4 As, Zn shares faces with 4 Sr, edges with 2 Zn, and corners with 12 Sr.", "The formation energy is relative to fcc Sr (ferromagnetic in r²SCAN+rVV10, unlike the real metal; the moments lower that metal by about 8 meV per Sr atom), hcp Zn and grey As.", "Another structure of this formula, one built by analogy with a form of Sr₂CdAs₂, in space group Cmc2_1, lies 5 meV per atom above the crystal, which counts as a tie, and has nearly the same volume.", "The relaxed crystal is itself among the listed phases, one built by analogy with a form of Ba₂ZnAs₂.", "No moments survive from a start with parallel spins.", "The band gap is indirect, from Γ to the zone-boundary point k = (0, 1, 0). The least direct gap lies at the zone-boundary point k = (0, 1, 0). Here k is in the reciprocal axes of the conventional cell.", "At its size, the gap in r²SCAN+rVV10 is typically 20 to 40% too narrow, by our tests, and can be under half the real one."]}, "run_times": {"relaxation_and_ground_state": ["The learned potential PET-MAD, first guess at the structure, which DFT may not use (10 atoms): 12 s on 4 vCPUs (Intel Xeon).", "r²SCAN+rVV10 single point, 3 runs (10 atoms): from 16 s (32 k-points, spin-polarised) to 17 s (147 k-points) on 4 vCPUs (AMD EPYC), summing to 49 s.", "r²SCAN+rVV10 relaxation (10 atoms, 75 k-points, 4 steps): 9 s on 16 vCPUs (AMD EPYC).", "r²SCAN+rVV10 single point with band energies (10 atoms, 96 k-points, bands at 96 k-points): 8 s on 16 vCPUs (AMD EPYC).", "r²SCAN+rVV10 single point with band energies (10 atoms, 96 k-points, bands at 8 k-points): 14 s on 4 vCPUs (AMD EPYC).", "Together these used 9.5 vCPU-minutes."]}}